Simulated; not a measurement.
{"formula": "LaY2Fe", "space_group": "Pnma", "property": "magnetic ground state among collinear orders", "method": {"name": "r²SCAN", "program": "dft", "known_error": "On metals of V to Ni other than oxides and halides in our tests, it told rightly whether a magnet has a net moment or is an antiferromagnet in 82 of 96, made strong magnets' net moments 14% too large on average, and gave moments to 13 of 22 that have no magnetic order. Its competing phases and elements may have used any of our builds. Put on one zero, their energies agreed within 0.13 meV per atom in nine of ten, but about one magnetic run in fifty ended in another state."}, "notes": ["The moments are spins alone, and a site's is that within a sphere whose radius is about 0.4 of its atom's shortest bond.", "r²SCAN puts the magnetic metals Cr, Fe and Co too low in energy beside many of their compounds, so one that has been made can seem unstable, most of all where that element is among its competing phases.", "Plain r²SCAN's moments in the antiferromagnetic metals that we tested were about right where the measured ones are large, but 1 to 2 μB too high where those are about 2 μB or less. Plain r²SCAN also gives moments, small or large, to many metals that have no magnetic order."], "caution": "Some of these results are doubtful; see the notes after them.", "structure": {"cell": {"a": 7.14, "b": 9.489, "c": 6.619}, "sites": [["La", "4c", 0.0673, 0.25, 0.1217], ["Y", "8d", 0.166, 0.0648, 0.6698], ["Fe", "4c", 0.373, 0.25, 0.9718]], "relaxed_in": "r²SCAN", "starting_structure": "a guess, made by putting other elements into a known structure and scaling its cell"}, "values": {"magnetic_order": "antiferromagnetic", "kind_of_order_is_decided_in_this_method": true, "net_moment_μB_per_formula_unit": 0.0, "site_moments_μB": {"La": [0.08, -0.08, 0.05, -0.05], "Y": [0.12, -0.12, 0.04, -0.04], "Fe": [1.93, -1.93, 1.89, -1.89]}, "list_of_orders": [{"order": "the ground state's order (spins opposed in half of the Fe–Fe pairs at 4.58 Å and 3/4 at 5.15 Å)", "energy_meV_per_magnetic_atom": -11.2}, {"order": "spins opposed in half of the Fe–Fe pairs at 4.58 Å and half at 5.15 Å", "energy_meV_per_magnetic_atom": -0.1}, {"order": "parallel spins on Fe", "energy_meV_per_magnetic_atom": 0}, {"order": "spins opposed in none of the Fe–Fe pairs at 4.58 Å and 3/4 at 5.15 Å", "energy_meV_per_magnetic_atom": 0.3}, {"order": "spins opposed in all of the Fe–Fe pairs at 4.58 Å and 1/4 at 5.15 Å", "energy_meV_per_magnetic_atom": 10.3}]}, "ground_state": {"method": "r²SCAN", "program": "dft", "energy_above_hull_meV_per_atom": 137}, "notes_on_the_results": {"notes": ["By their coarse meshes of k-points, the list's energies can be several meV off.", "Spins are opposed in half of the Fe–Fe pairs at 4.62 Å and in all at 5.09 Å. The spins form (101) layers 1.2 to 3.6 Å apart, two up and two down.", "This is the lowest state found from 19 collinear starts. The list's distances and energies, per Fe, are from rougher runs with fewer k-points, on the structure relaxed from parallel spins. With the two compared states relaxed and with the full k-points, this state lies 17.8 meV per Fe below the state whose large Fe spins are parallel. The list leaves out further states, from +4.3 up.", "In its magnetic order, a distortion shifts atoms by up to 0.01 Å, which is averaged out in the structure that is given."]}}